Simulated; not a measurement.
{"formula": "MoTe2", "space_group": "P6_3/mmc", "property": "doping limits", "method": {"name": "r²SCAN+rVV10 supercells of the charged native defects, at one k-point, corrected for their size, and set against HSE06's band edges, with the energies of some that come near setting a limit from a larger supercell of 114 atoms", "program": "VASP 6.6.1, with our DFT code for the band edges and the permittivity, and pydefect 0.10.1 for the correction", "known_error": "Where two crystals' limits differed by 0.75 eV or more, the one with the lower value had reached the higher measured carrier density in 26 of 26 p-type pairs, mostly against three oxides, and 36 of 47 n-type ones, and in wide gaps the limits can be too hopeful by 0.7 eV or more."}, "notes": ["The limits are from vacancies of Mo and Te; interstitial Mo and Te; the antisites Te on Mo and Mo on Te. Net charges are in brackets, with any spin. With its electrons paired, each is taken at its usual charges, or, if it has none, at growing charges of both signs, up to one that is too great for it, and beyond 4 only as far as its ions' full charges lead. Unpaired electrons are tried where one of those states has a level for them. A listed state needn't be the defect's stable one anywhere in the gap, and at a high charge may include carriers that the host traps beside it. The supercell has 54 atoms, and its images lie 10.6 Å apart. There, at one mean-value k-point, away from Γ, VASP relaxed 54 defect structures with PBEsol, and then, with r²SCAN+rVV10, each defect's best at each charge that it held. A relaxation stops, often at its first step in the second functional, once it is predicted to gain under 4 meV more in the first or 8 meV in the second, and that gain is counted. One that runs out of steps may have up to 50 meV left. The size correction (after Kumagai and Oba) uses a static permittivity of 9 to 20 by axis.", "A limit is the Fermi level at which the first of these native defects costs nothing, and says nothing of whether a dopant dissolves or is shallow.", "The remaining notes are on the crystal's structure and ground state.", "Without spin–orbit coupling, a narrow gap in r²SCAN+rVV10 of a compound of Sb, Te, Hg or Tl can be too wide as well as too narrow."], "values": {"host_band_gap_eV": 1.19, "p_type_limit_above_valence_band_eV": -1.19, "n_type_limit_below_conduction_band_eV": -0.85, "growth_for_these_limits": "the best for each doping"}, "structure": {"cell": {"a": 3.542, "c": 14.18}, "sites": [["Mo", "2c", "1/3", "2/3", 0.25], ["Te", "4f", "1/3", "2/3", 0.6234]], "relaxed_in": "r²SCAN+rVV10", "starting_structure": "a measured one from the Crystallography Open Database"}, "ground_state": {"method": "r²SCAN+rVV10", "program": "our DFT code", "energy_above_hull_meV_per_atom": 0, "magnetic_order": "none"}, "notes_on_the_results": {"notes": ["Aligned by the mean electrostatic potential, HSE06's valence-band top lies 0.22 eV below r²SCAN+rVV10's, and its conduction-band bottom 0.11 eV above r²SCAN+rVV10's, whose gap is 0.86 eV with the supercell's settings. These values leave out spin–orbit coupling, which narrows the ground state's gap by 0.02 eV. The chemical potentials are bounded by the crystal's competing phases, calculated in our DFT code with r²SCAN+rVV10 at 0 K. Any lower form of its own formula is ignored.", "With r²SCAN+rVV10, VASP also relaxed the defects that come within 0.2 eV of setting a limit in a larger supercell, of 114 atoms whose images lie 15.4 Å apart, and corrected them likewise. That changed their energies by −0.42 eV for interstitial Mo (2+), −0.15 eV for Te on Mo (3+, spin 1/2), +0.41 eV for the Mo vacancy (4−, spin 1) and +0.27 eV for the Mo vacancy (3−, spin 1/2). The results include those changes, while the structures and the other defects' energies are the first cell's. The first cell alone gave a p-type limit of −1.32 eV and an n-type limit of −0.75 eV. In our tests, doubling the cell once more moved such defects' pinning levels by 0.03 eV on average, either way, and by 0.16 at most.", "p-type limit: −1.19 eV, counted from the valence-band top into the gap, and so inside the band. Only with the Fermi level there would interstitial Mo (2+) and Te on Mo (3+, spin 1/2) cost nothing. This is in the growth that favours p-type doping most, with chemical potentials, counted from the elements at 0 K, of −0.75 eV for Mo and −0.08 eV for Te.", "In that growth, with the Fermi level at the valence-band top, the formation energies, in the order in which the donors would pin it, are 2.38 eV for interstitial Mo (2+), 3.57 eV for Te on Mo (3+, spin 1/2), 3.29 eV for Te on Mo (2+, spin 1), 5.10 eV for Mo on Te (2+), 3.17 eV for Te on Mo (+, spin 1/2), 3.24 eV for interstitial Mo (+, spin 1/2) and 4.53 eV for Mo on Te (+, spin 1/2). Where a defect costs more at a greater charge, by these energies it never takes that charge with the Fermi level in the gap. Interstitial Mo (2+) has 3 Mo at 2.46 Å and 6 Te at 2.76 Å.", "n-type limit: −0.85 eV, counted from the conduction-band bottom into the gap, and so inside the band. Only with the Fermi level there would the Mo vacancy (4−, spin 1) cost nothing. This is in the growth that favours n-type doping most, with chemical potentials, counted from the elements at 0 K, of −0.20 eV for Mo and −0.36 eV for Te, in equilibrium with solid Mo₃Te₄ from the Materials Project.", "In that growth, with the Fermi level at the conduction-band bottom, the formation energies, in the order in which the acceptors would pin it, are 3.42 eV for the Mo vacancy (4−, spin 1), 2.99 eV for the Mo vacancy (3−, spin 1/2), 2.50 eV for the Te vacancy (2−), 2.69 eV for the Mo vacancy (2−, spin 1), 3.70 eV for Te on Mo (2−), 3.96 eV for Mo on Te (2−, spin 1), 4.27 eV for interstitial Te (2−), 2.21 eV for the Te vacancy (−, spin 1/2), 2.93 eV for the Mo vacancy (−, spin 3/2), 3.66 eV for Mo on Te (−, spin 1/2), 3.79 eV for Te on Mo (−, spin 1/2) and 4.45 eV for interstitial Te (−, spin 1/2). Where a defect costs more at a greater charge, by these energies it never takes that charge with the Fermi level in the gap. Around the Mo vacancy (4−, spin 1), its 6 nearest Te (at first 2.72 Å away) move by up to 0.2 Å inwards.", "The Te vacancy (2+), the Te vacancy (+), interstitial Mo (4+), interstitial Mo (3+), Te on Mo (4+), Mo on Te (4+) and Mo on Te (3+) are left out, since each doesn't hold that charge here, and takes electrons from the valence band or from distant atoms. The Mo vacancy (5−), Te on Mo (4−), Te on Mo (3−), Mo on Te (4−) and Mo on Te (3−) are left out, since each doesn't hold that charge here, and gives electrons to the conduction band or to distant atoms. Whether a defect holds a charge was tested only in PBEsol or r²SCAN, so a state that is left out might be held with the Fermi level between r²SCAN's band edge and HSE06's. Both limits lie beyond r²SCAN's own band edges, so such a state could pin the Fermi level sooner. A hole or an electron in a wide orbital that is made of a band's own states is taken to move with that band's edge from r²SCAN to HSE06. The formation energies above include that change, which is 0.22 eV for Te on Mo (2+, spin 1), 0.65 eV for Te on Mo (3+, spin 1/2), 0.87 eV for Mo on Te (2+), 0.22 eV for the Mo vacancy (4−, spin 1) and 0.22 eV for Mo on Te (2−, spin 1). Far inside a band, a charge state that wasn't calculated can form first. So may one that the defect doesn't hold at the band's edge. Such a limit can therefore be too hopeful, by up to about 1 eV."]}, "run_times": {"this_property": ["Our DFT code, r²SCAN single point, 2 runs (6 atoms): 9 s (363 k-points) and 11 s (98 k-points) on 4 vCPUs.", "Our DFT code, r²SCAN single point with band energies, 3 runs (6 atoms): from 5 s (243 k-points, bands at 14 k-points) to 10 s (243 k-points, bands at 91 k-points) on 4 vCPUs, summing to 21 s.", "Our DFT code, HSE06 single point with band energies (6 atoms, 128 k-points, bands at 3 k-points): 39 s on 16 vCPUs (AMD EPYC).", "Our DFT code, HSE06 single point (6 atoms, 128 k-points): 21 s on 16 vCPUs (AMD EPYC).", "Our DFT code, r²SCAN DFPT Γ-point phonons, permittivity and Born charges with their ground state (6 atoms, 243 k-points, 243-point k-mesh for the density and further k-points of its own for the field's response): 24 s on 16 vCPUs (AMD EPYC).", "pydefect, finite-size charge corrections, 85 runs: 2 to 4 s each on 4 vCPUs, summing to 3.2 min.", "Its runs, timed or not, include those on the perfect crystal, and any on an element, but not those behind its hull of competing phases."]}}